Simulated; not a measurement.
{"formula": "Ba2Sr2Y2Cu6O13", "space_group": "Fmm2", "property": "relaxed structure and formation energy", "method": {"name": "r²SCAN", "program": "dft", "known_error": "On oxides and halides in our tests, it missed measured formation enthalpies by 0.07 eV per atom and volumes by 1% on average. Its competing phases and elements may have used any of our builds. Put on one zero, their energies agreed within 0.13 meV per atom in nine of ten, but about one magnetic run in fifty ended in another state."}, "notes": ["A learned potential took the relaxation's first steps, and DFT finished it. No distortion of lower symmetry was looked for, except any that an order of spins or orbitals brings, so the crystal may be unstable against one.", "The hull is built from a list of measured and predicted phases of these elements, in the same method. Most of those were relaxed by a learned potential and then loosely by DFT, which in a few left the potential's cell as it was.", "In our tests the cohesive energies of 22 transition metals missed by 0.4 eV per atom on average, and a compound carries its elements' errors in proportion.", "A label such as Cu1 counts that element's sites, in the structure's order.", "Our list of phases has no other structure of this formula, so none was compared.", "The relaxed crystal is itself among the listed phases, one from the Materials Project.", "r²SCAN binds monovalent Cu in oxides too weakly against divalent Cu and the metal, by about 0.1 eV for each Cu atom in our test against measurement. So it makes Cu₂O unstable against CuO and Cu, though the real one is stable.", "r²SCAN can choose the wrong magnetic order, or give one to a crystal that really has none."], "caution": "Some of these results are doubtful; see the notes after them.", "structure": {"cell": {"a": 7.591, "b": 7.736, "c": 23.2}, "sites": [["Ba", "8d", 0.2429, 0, 0], ["Sr", "8d", 0.2438, 0, 0.193], ["Y", "8d", 0.2498, 0, 0.8425], ["Cu", "8c", 0, 0.2418, 0.0984], ["Cu", "8c", 0, 0.2483, 0.7717], ["Cu", "8c", 0, 0.249, 0.4116], ["O", "4a", 0, 0, 0.1063], ["O", "4a", 0, 0, 0.2771], ["O", "4a", 0, 0, 0.4032], ["O", "4a", 0, 0, 0.7827], ["O", "4a", 0, 0, 0.9062], ["O", "8b", 0.25, 0.25, 0.2803], ["O", "8b", 0.25, 0.25, 0.404], ["O", "8c", 0, 0.2181, 0.6747], ["O", "8c", 0, 0.2326, 0.5209]], "relaxed_in": "r²SCAN", "before_relaxation": {"source": "a calculated one from the Materials Project", "space_group": "Fmm2", "cell": {"a": 7.644, "b": 7.824, "c": 23.535}, "sites": [["Ba", "8d", 0.2419, 0, 0], ["Sr", "8d", 0.2438, 0, 0.1913], ["Y", "8d", 0.2497, 0, 0.8426], ["Cu", "8c", 0, 0.2448, 0.0962], ["Cu", "8c", 0, 0.2485, 0.7708], ["Cu", "8c", 0, 0.2486, 0.4132], ["O", "4a", 0, 0, 0.1004], ["O", "4a", 0, 0, 0.2772], ["O", "4a", 0, 0, 0.4029], ["O", "4a", 0, 0, 0.7809], ["O", "4a", 0, 0, 0.905], ["O", "8b", 0.25, 0.25, 0.2809], ["O", "8b", 0.25, 0.25, 0.4029], ["O", "8c", 0, 0.2215, 0.6732], ["O", "8c", 0, 0.2274, 0.5187]]}}, "values": {"formation_energy_eV_per_atom": -2.094, "energy_above_hull_meV_per_atom": 27, "cohesive_energy_eV_per_atom": 5.14, "band_gap_eV": 0.35, "density_g_per_cm3": 5.93, "volume_Å3_per_atom": 13.62, "magnetic_order": "antiferromagnetic", "kind_of_order_is_decided_in_this_method": true, "net_moment_μB_per_formula_unit": 0.0, "dimensions_of_bonding": 3, "is_polar": true, "nearest_neighbours_Å": {"Cu–O": 1.8, "Y–O": 2.35, "Sr–O": 2.61, "Ba–O": 2.7}, "neighbours": {"Ba": "9 O at 2.70 to 3.08 Å", "Sr": "9 O at 2.61 to 2.89 Å", "Y": "8 O at 2.35 to 2.43 Å [YO₈ cube]", "Cu1": "3 O (1 at 1.80, 1 at 1.81 and 1 at 1.88 Å) [CuO₃, flat, with angles of 94, 102 and 164°]", "Cu2": "5 O (4 at 1.91 to 1.95 and 1 at 2.26 Å) [CuO₅ square pyramid]", "Cu3": "5 O (4 at 1.91 to 1.95 and 1 at 2.54 Å)", "O1": "2 Cu at 1.88 Å (169° apart), 2 Sr at 2.73 Å and 2 Ba at 3.08 Å", "O2, O4 and O6": "2 Cu at 1.91 to 1.95 Å (165 to 173° apart), 2 Y at 2.35 to 2.43 Å and 2 Sr at 2.69 to 2.85 Å", "O3, O5 and O7": "2 Cu at 1.91 to 1.95 Å (168 to 173° apart), 2 Y at 2.36 to 2.40 Å and 2 Ba at 2.85 to 2.98 Å", "O8": "2 Cu at 1.80 and 2.26 Å (164° apart) and 4 Sr (2 at 2.61 and 2 at 2.89 Å)", "O9": "2 Cu at 1.81 and 2.54 Å and 4 Ba (2 at 2.70 and 2 at 2.81 Å)"}, "shortest_distances_of_other_pairs_Å": {"Y–Cu": 3.14, "Cu–Cu": 3.25, "Sr–Cu": 3.25, "Ba–Cu": 3.37, "Sr–Y": 3.47, "Ba–Y": 3.65, "Ba–Ba": 3.69, "Sr–Sr": 3.7, "Y–Y": 3.79}, "lowest_mixture_of_other_formulas": [{"formula": "SrCuO2", "space_group": "Cmcm", "share_of_atoms": 0.32, "formation_energy_eV_per_atom": -1.941, "structure_is_from": "the Materials Project"}, {"formula": "BaY2CuO5", "space_group": "Pnma", "share_of_atoms": 0.24, "formation_energy_eV_per_atom": -2.987, "structure_is_from": "the Materials Project"}, {"formula": "Ba2YCu4O8", "space_group": "Cmmm", "share_of_atoms": 0.2, "formation_energy_eV_per_atom": -1.899, "structure_is_from": "the Materials Project"}, {"formula": "Ba2YCu3O6", "space_group": "P4/mmm", "share_of_atoms": 0.16, "formation_energy_eV_per_atom": -2.131, "structure_is_from": "the Materials Project"}, {"formula": "CuO", "space_group": "C2/c", "share_of_atoms": 0.08, "formation_energy_eV_per_atom": -0.771, "structure_is_from": "the Materials Project"}], "energy_above_that_mixture_meV_per_atom": 27}, "notes_on_the_results": {"notes": ["Through its 9 O, Ba shares faces with 4 Ba, 1 Y and 4 Cu, edges with 2 Cu, and corners with 4 Ba, 2 Sr, 4 Y and 2 Cu. Through its 9 O, Sr shares faces with 4 Sr, 1 Y and 4 Cu, edges with 2 Cu, and corners with 2 Ba, 4 Sr, 4 Y and 2 Cu. Through its 8 O, Y shares faces with 1 Ba and 1 Sr, edges with 4 Y and 8 Cu, and corners with 4 Ba and 4 Sr. Through its 3 O, Cu1 shares edges with 2 Ba and 2 Sr, and corners with 2 Ba, 2 Sr and 3 Cu (Cu–O–Cu 164 to 171°). Through its 5 O, Cu2 shares faces with 4 Sr, edges with 4 Y, and corners with 5 Cu (Cu–O–Cu 164 to 173°). Through its 5 O, Cu3 shares faces with 4 Ba, edges with 4 Y, and corners with 5 Cu (Cu–O–Cu 168 to 173°).", "The formation energy is relative to bcc Ba, fcc Sr (ferromagnetic in r²SCAN, unlike the real metal; the moments lower that metal by about 8 meV per Sr atom), hcp Y (ferromagnetic in r²SCAN, unlike the real metal; the moments lower that metal by about 40 meV per Y atom), fcc Cu and O₂ molecules.", "Whether the band gap is direct is left open, since the calculated cell is nearly 2 copies of a smaller one, whose bands it folds together.", "Without a U, the gap in r²SCAN of a compound with moments on an open d shell can be several times too narrow."]}, "run_times": {"relaxation_and_ground_state": ["The learned potential PET-MAD, first guess at the structure, which DFT may not use (25 atoms): 13 s on 4 vCPUs (AMD EPYC).", "r²SCAN single point, 4 runs (25 atoms): from 34 s (72 k-points, light settings) to 46 s (25 k-points, spin-polarised) on 4 vCPUs (AMD EPYC), summing to 2.7 min.", "r²SCAN single point, 38 runs (spin-polarised): from 22 s (25 atoms, 72 k-points, light settings) to 4.8 min (50 atoms, 36 k-points, light settings) on 16 vCPUs (AMD EPYC), summing to 37 min.", "r²SCAN relaxation, 4 runs (25 atoms, spin-polarised): from 58 s (64 k-points, 5 steps) to 2.0 min (135 k-points, 8 steps) on 16 vCPUs (AMD EPYC), summing to 5.3 min.", "r²SCAN single point, 10 runs (25 atoms, 72 k-points, spin-polarised, light settings): 87 s to 7.2 min each on 16 vCPUs (AMD EPYC), summing to 42 min.", "r²SCAN single point with band energies, 2 runs (25 atoms, 135 k-points, spin-polarised): 75 s (bands at 38 k-points) and 1.7 min (bands at 114 k-points) on 16 vCPUs (AMD EPYC).", "Together these used 23 vCPU-hours."]}}